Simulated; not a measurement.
{"property": "XPS core-level shifts at a defect", "host": "α-quartz SiO₂", "formula": "SiO2", "space_group": "P3_221", "defect": "Al on a site of Si next to Ge on a site of Si", "symbol": "Al_Si–Ge_Si(-1)", "charge": -1, "series": ["Core-level shifts of Al in α-quartz SiO₂", "Core-level shifts of Ge in α-quartz SiO₂", "Core-level shifts of the host's atoms around a guest on a site of Si next to Ge on a site of Si in α-quartz SiO₂"], "method": "Every value is calculated by DFT, and not measured, in the plane-wave PAW program VASP 6.6.1. The cell has 144 sites, on a lattice from r²SCAN in our DFT code, with one mean-value k-point, a cutoff of 410 eV, a finer grid for the density than usual and the PAW files Al_GW, Ge_d_GW, O and Si_GW. The start is the lowest state of this charge in an earlier search of many sites, shapes and spins, in r²SCAN and HSE06. Its relaxation is in the meta-GGA r²SCAN, as a closed shell. That state's bonds, charges and core levels are used to choose at most three atoms, within 5.5 Å of the defect. On that structure, r²SCAN, the screened hybrid HSE06 and the GGA PBEsol give each one's binding energy as the difference of two total energies (ΔSCF), without and with a whole core hole. Its electron leaves the cell, the valence electrons relax, and the atoms and the other core electrons are held. The hole has no spin, and there is no spin–orbit coupling. Such an energy holds a constant of the PAW file, so only its shift is given, from a reference in the same supercell. Our own code aligns each cell with the perfect one by its far atoms' core levels, and takes out the potential of a charged defect's images, as Kumagai and Oba's point charges (Phys. Rev. B 89, 195205) in the crystal's calculated static permittivity. Bader charges are from critic2, with the smooth valence density summed in the whole density's basins, so they can differ from all-electron ones. The warm-ups start from neutral atoms' density, which in a charged cell draws a harmless warning from VASP's mixer (BRMIX).", "definitions": "A positive shift is to a higher binding energy. It's that between two peaks of one sample, with one Fermi level, in the limit of few defects. A defect that moves the Fermi level also moves all the peaks together, which isn't counted. A charged defect's own potential is counted, with no screening by free carriers or by a nearby defect of the other sign. The initial-state part is from the Kohn–Sham core level in the ground state, and the screening part is the rest, which is negative where the electrons screen the hole better than at the reference. The final state is the one that an SCF with a closed shell reached, and there are no satellites, widths or intensities. Few atoms lie beside a dilute defect, so a shift doesn't show that its peak could be seen. A small v is a vacancy.", "lab_check": "This method missed its lab check, whose mark was a mean miss of 25%. On 36 shifts of a host's atom with one or two known bonds changed, r²SCAN's mean miss was 0.63 eV, or 56% of the measured shifts' mean size (59% in HSE06 and 52% in PBEsol). Of the 34 that were measured at 0.3 eV or more, it gave 33 the right sign and 1 almost no shift, but it gave the smaller shift of Si–H in silicon the wrong sign. All are lines of O, C, Si, Ge or As, so no metal's line was checked, and none was measured at a lone defect in a bulk crystal. They are of the same bond at a surface, at an interface or in a film, where its strain, screening and charge differ. Our shift was too large in 13 of the 14 where our defect was charged (mostly O–H), and too small in 15 of the 22 where it was neutral. On 6 shifts between two forms of a guest, mostly in heavily doped or implanted samples, r²SCAN's mean miss was 2.55 eV (89%), with every sign right. Most of that miss is from two shifts in SiO₂ between forms of opposite charge, which it made about 2.5 times too large.", "known_error": "In our tests in r²SCAN, a cell about twice as large moved 35 shifts at 16 charged defects by a mean 0.02 eV (1.5% of their mean size) and at most 0.08, and 12 shifts at 6 neutral ones by a mean 0.04 eV (6%) and at most 0.15, at a deep defect in silicon. A cutoff of 600 eV with harder PAW files for the light elements moved 20 shifts by a mean 0.01 eV (0.7%). Like atoms' core levels in the perfect cells differ by up to 0.04 eV, and mostly by under 0.01, so a shift of under 0.1 eV means little. Searching 61 defects again, with three times the random moves, found a lower state at 7 of their 183 stable charges (4%).", "notes": ["In our tests on a few gas molecules, the frozen core of this PAW file for Al put two Al 2p shifts a mean 0.15 eV (12%) off all-electron ΔSCF's in PySCF."], "lines": [{"line": "Al 2p", "atom": "Al1", "which": "the defect's own Al", "neighbours_in_r²SCAN": "4 O at 1.73 to 1.74 Å", "Bader_charge_in_r²SCAN_e": 2.5, "against": "the line of Al_Si(-1) in the same crystal", "shift_eV": {"r²SCAN": 0.01, "HSE06": 0.01, "PBEsol": 0.01}, "agreement_between_methods": "The three methods agree that it's within 0.1 eV of zero. They span 0.00 eV.", "parts_in_r²SCAN_eV": {"initial_state": 0.06, "screening": -0.05}, "alignment_and_images_included_in_r²SCAN_eV": 0.01, "reference_sites_in_r²SCAN": [{"neighbours": "4 O at 1.73 Å", "Bader_charge_e": 2.51}]}, {"line": "Ge 2p", "atom": "Ge2", "which": "the defect's own Ge", "neighbours_in_r²SCAN": "4 O at 1.70 to 1.76 Å", "Bader_charge_in_r²SCAN_e": 2.55, "against": "the line of Ge_Si(0) in the same crystal", "shift_eV": {"r²SCAN": -1.3, "HSE06": -1.32, "PBEsol": -1.28}, "agreement_between_methods": "The three methods agree on the sign. They span 0.04 eV, or 3% of their mean size.", "parts_in_r²SCAN_eV": {"initial_state": -1.3, "screening": 0.0}, "alignment_and_images_included_in_r²SCAN_eV": -0.73, "reference_sites_in_r²SCAN": [{"neighbours": "4 O at 1.73 to 1.74 Å", "Bader_charge_e": 2.58}]}, {"line": "O 1s", "atom": "O3", "which": "the O whose bonds the defect changes most, or one of several such, which is on or near a site of its own, 1.7 Å from the nearest part of the defect", "neighbours_in_r²SCAN": "1 Ge at 1.70 Å and 1 Al at 1.74 Å", "Bader_charge_in_r²SCAN_e": -1.4, "against": "the line of O in the perfect crystal", "shift_eV": {"r²SCAN": -2.32, "HSE06": -2.32, "PBEsol": -2.24}, "agreement_between_methods": "The three methods agree on the sign. They span 0.08 eV, or 3% of their mean size.", "parts_in_r²SCAN_eV": {"initial_state": -1.77, "screening": -0.55}, "alignment_and_images_included_in_r²SCAN_eV": -0.75, "reference_sites_in_r²SCAN": [{"neighbours": "2 Si at 1.61 to 1.62 Å", "Bader_charge_e": -1.63}]}], "structure_in_r²SCAN": {"shape": "One Al lies on a 4-fold site of Si, with 4 O at 1.73 to 1.74 Å. One Ge lies on a 4-fold site of Si, with 4 O at 1.70 to 1.76 Å. Those two atoms are 3.12 Å apart.", "largest_force_eV_per_Å": 0.03, "triplet_above_the_closed_shell_at_this_structure_and_k_point_eV": 6.35, "nearest_and_most_shifted_atoms": {"columns": "atom, x, y and z (Å from the defect's middle), Bader charge (e), and initial-state shift (eV; Al 2p, Ge 2p, O 1s and Si 2p) from its own site in the perfect crystal, or for one of the defect's own atoms from its reference", "rows": ["Al1 -0.452 1.180 0.919 +2.50 +0.06", "Ge2 0.452 -1.180 -0.919 +2.55 -1.30", "O3 -0.573 0.078 -0.425 -1.40 -1.77", "O4 1.175 1.324 1.479 -1.63 -2.10", "O5 -1.066 2.679 0.320 -1.62 -2.13", "O6 -1.421 0.575 2.221 -1.63 -2.16", "O7 -0.499 -2.531 -1.489 -1.48 -0.74", "O8 1.505 -1.779 0.349 -1.47 -0.77", "O9 1.518 -0.699 -2.231 -1.47 -0.74", "Si10 -1.972 3.111 -0.901 +3.25 -1.29", "Si11 -2.896 0.786 2.734 +3.25 -1.32", "Si12 2.046 0.779 2.680 +3.25 -1.28", "Si13 2.012 0.741 -2.760 +3.25 -0.74", "Si14 -0.471 -3.572 -2.714 +3.25 -0.69", "Si15 2.003 -3.204 0.897 +3.25 -0.71", "O16 2.093 1.828 -1.564 -1.63 -0.69", "O17 1.490 -0.605 3.325 -1.63 -0.91"]}, "references": {"Al_Si(-1)": "One Al lies on a 4-fold site of Si, with 4 O at 1.73 Å.", "Ge_Si(0)": "One Ge lies on a 4-fold site of Si, with 4 O at 1.73 to 1.74 Å."}, "primitive_cell_Å": ["4.9192 0.0000 0.0000", "-2.4596 4.2602 0.0000", "0.0000 0.0000 5.4160"], "supercell_matrix": [[-2, 1, 0], [-2, -3, 0], [2, 1, 2]], "nearest_image_Å": 13}, "run_times": ["r²SCAN relaxation in VASP, with core levels and a triplet's single point, 3 runs (144 atoms): 870 to 1,355 s each on 16 vCPUs (AMD EPYC, Intel Xeon).", "r²SCAN relaxation of the perfect cell in VASP, with core levels (144 atoms): 308 s on 16 vCPUs (AMD EPYC).", "r²SCAN single point in VASP, and its Bader charges in critic2, 4 runs (144 atoms): 270 to 444 s each on 16 vCPUs (AMD EPYC, Intel Xeon).", "r²SCAN single points without a core hole and with each, in VASP, from a semilocal warm-up, 4 runs (144 atoms): 367 to 912 s each on 16 vCPUs (AMD EPYC).", "HSE06 single point without a core hole, in VASP, from a semilocal warm-up, 4 runs (144 atoms): 545 to 709 s each on 16 vCPUs (AMD EPYC, Intel Xeon).", "HSE06 single point with a core hole, in VASP, from a semilocal warm-up, 6 runs (144 atoms): 628 to 984 s each on 16 vCPUs (AMD EPYC).", "PBEsol single points without a core hole and with each, in VASP, from a semilocal warm-up, 4 runs (144 atoms): 124 to 273 s each on 16 vCPUs (AMD EPYC).", "PBEsol single point without a core hole, in VASP, from a semilocal warm-up (144 atoms): 79 s on 16 vCPUs (Intel Xeon)."]}